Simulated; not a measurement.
{"formula": "GdTiO3", "space_group": "Pnma", "property": "barrier to an ion's migration", "of": {"ion": "O", "charge": -2, "mechanism": "interstitial", "path": "the easiest"}, "method": {"name": "HSE06 in a supercell, on paths from nudged elastic bands in the learned potential PET-OMat", "program": "The DFT code, with UPET 0.3.1 and ASE 3.30 for the paths", "known_error": "In our tests on 21 barriers of charged defects in insulators, nearly all of them vacancies, HSE06 missed the measured one by 0.16 eV on average and was too low in 17, where r²SCAN missed by 0.13 eV; none of those tests was on a magnet."}, "notes": ["The barrier is the least energy, above the lowest form of one isolated interstitial, at which the hops that were found join into an endless path. The energy to make the interstitial, its binding to other defects, and zero-point motion are left out.", "The potential's own figures, the hops' lengths and the size corrections come from structures that the learned potential PET-OMat relaxed and DFT didn't. The potential was trained on PBE, and has no notion of charge.", "Each energy has its own size correction, for the strain between the defect and its periodic copies, which the potential finds in a cell of 320 atoms.", "HSE06 samples the supercell's whole zone with one special k-point.", "PET-OMat takes no spins as input, and learned mostly from parallel ones.", "An element's sites are numbered in the order in which the structure lists them.", "The search follows a limited number of forms and hops, and can miss a lower path.", "Fixed settings of the search for hops, unless a run says otherwise: BFGS relaxes the defect's forms to 0.015 eV/Å or for 150 steps, whichever comes first. Each hop is first relaxed halfway along, in up to 5 of the roomiest ways past the atoms in between. Only hops that may bear on a barrier, and a few more, get a band, by one of those ways. Another way gets one only if its middle lies below that band's top, so a lower way can be missed. A band starts with 5 to 9 images between its ends, and has springs of 1 eV/Å² and the improved tangent. FIRE moves it to 0.3 eV/Å or for 25 steps, and then, with its top image climbing and looser limits for the others, to 0.04 eV/Å or for 80 steps. A band that passes a resting place is split there. A top image that hasn't settled is then moved on its own, by BFGS. A hop is given up if its ends relax to other places, if over 0.12 eV/Å is left on its top image, or if an atom jumps over 2.2 Å between images. In a larger cell BFGS relaxes each form and saddle to 0.01 eV/Å or for 110 steps, with a saddle kept from moving along its band. Any band still running 120 minutes into the search is stopped, and so is any relaxation at 180 minutes.", "Fixed settings of DFT's correction of a hop: it takes up to 10 quasi-Newton steps, which start from the potential's force constants and move no atom over 0.2 Å. They end once the next is predicted to change the energy by under 0.02 eV, or 0.06 after the last that is allowed, and that change is added. A saddle whose first forces reach 0.15 eV/Å (rms) is also tested by a step off it, if any step is left. HSE06 takes its own such steps after the semilocal functional's, from that one's geometry and force constants wherever it has settled the cell.", "The remaining notes are on the crystal's structure and ground state.", "In our tests on oxides, the gap in r²SCAN with a U missed measured ones by 0.5 eV on average, and was about as often too wide as too narrow.", "r²SCAN+U can choose the wrong magnetic order, or give one to a crystal that really has none."], "caution": "The crystal's structure or ground state is in some doubt; see the notes after the results.", "structure": {"cell": {"a": 5.747, "b": 7.658, "c": 5.39}, "sites": [["Gd", "4c", 0.0733, 0.25, 0.4778], ["Ti", "4a", 0, 0, 0], ["O", "4c", 0.4643, 0.25, 0.6157], ["O", "8d", 0.1921, 0.5551, 0.6933]], "relaxed_in": "r²SCAN+U (U = 1.4 eV on Ti)", "starting_structure": "a calculated one from the Materials Project"}, "values": {"barrier_eV": 0.39, "path_crosses_the_crystal": "along c", "hops_calculated_in_DFT": [{"between": "form B and form B", "atoms_move_by_Å": [1.73, 1.63], "saddle_above_the_lowest_form_eV": 0.39}], "energy_above_the_lowest_form_eV": {"form A": 0.0, "form B": 0.12}, "neighbours_of_the_ion_that_moves_farthest": {"at_the_limiting_saddle": "1 Ti at 1.99 Å and 2 Gd at 2.17 to 2.24 Å", "nearest_other_atom_there": "O at 2.34 Å", "nearest_Ti_there_had_they_not_moved": "2.19 Å"}, "size_correction_in_the_barrier_eV": -0.04, "by_the_learned_potential_alone": {"barrier_eV": 0.43, "energies_along_the_limiting_hop_without_size_correction_eV": [0.09, 0.21, 0.28, 0.38, 0.47, 0.23, 0.09], "limiting_hop_bows_by_Å": 0.1}}, "ground_state": {"method": "r²SCAN+U", "program": "dft", "energy_above_hull_meV_per_atom": 0, "magnetic_order": "ferrimagnetic"}, "notes_on_the_results": {"notes": ["The supercell has 80 atoms and repeats every 10.8 Å, with the crystal's lattice held. The interstitial is made by adding O²⁻, against a uniform background charge, so no polaron goes with it. The lattice is r²SCAN+U's, and HSE06's own could give another barrier. The potential has no notion of charge, so its own energies may be those of another charge.", "As the potential relaxes it, without DFT, the interstitial can rest in several forms. Form A is at (0.15, 0.25, 0.12), with 2 Ti at 1.98 Å and 2 Gd at 2.24 to 2.33 Å. Form B, which is 0.06 eV higher, is at (0.11, 0.01, 0.40), with 2 Ti at 2.01 Å and 2 Gd at 2.21 to 2.27 Å. Form C, which is 0.29 eV higher, is a pair of O atoms 2.30 Å apart, in place of one on a site of O1. Form D, which is 0.32 eV higher, is a pair of O atoms 2.18 Å apart, in place of one on a site of O1.", "For comparison, r²SCAN+U by the DFT code puts the limiting saddle 0.46 eV above the same form of the interstitial, with the same correction for the cell's size, where HSE06 has 0.39.", "The supercell's net moment is 96.0 μB with the interstitial at rest, and 96.0 at the saddle. Each was started from one pattern of spins, and other states of the spins or orbitals, which weren't searched, could shift the barrier.", "On the interstitial as r²SCAN+U had relaxed it, HSE06 found forces of 0.13 eV/Å (rms), and took 1 step, which moved atoms by up to 0.05 Å. On the saddle as r²SCAN+U had relaxed it, HSE06 found forces of 0.11 eV/Å (rms), and took 1 step, which moved atoms by up to 0.02 Å.", "Of 16 candidate hops, the potential has a finished band for 13. With no correction for the cell's size, it has the limiting hop's top at 0.47 eV. The lowest hops that this calculation left to the potential are one from form A to form D, in which 2 atoms move together, by 1.36 and 0.80 Å, with its top at 0.41 eV; one from form A to form C, in which 2 atoms move together, by 1.50 and 0.97 Å, at 0.52 eV; one from form B to form B, in which 2 atoms move together, by 1.84 and 1.63 Å, at 0.63 eV. Those with no finished band include one from form A to form B, in which 2 atoms move, by 1.78 and 1.73 Å, whose roughly relaxed middle lies at 0.50 eV.", "In the supercell the potential has 0.47 eV for the saddle that limits its own easiest path, and on the same structures, with no atom moved, a second potential, MACE-MPA-0, has 0.37 eV.", "The remaining notes are on the crystal's structure and ground state.", "The lowest calculated mixture of competing phases rests on the fitted energy of Ti, with which that metal's compounds are usually off by 0.1 eV for each of its atoms, and seldom by over 0.3. Alloys and other metal-rich compounds of Ti are left out in r²SCAN+U, and one of them might lower the mixture."]}, "run_times": {"this_property": ["HSE06 single point, 8 runs (spin-polarised): from 81 s (20 atoms, 18 k-points) to 60 min (81 atoms, 1 k-point, charged cell) on 16 vCPUs (AMD EPYC), summing to 4.2 h.", "r²SCAN+U single point, 12 runs (spin-polarised): from 14 s (20 atoms, 18 k-points) to 2.1 min (81 atoms, 1 k-point, charged cell) on 4 vCPUs (AMD EPYC), summing to 20 min.", "The learned potential PET-OMat, relaxations and nudged elastic bands for an interstitial's hops, then single points of the smaller cell in MACE-MPA-0 (81 atoms, at least 13 paths, minima and saddles relaxed again with 321 atoms): 16 min on 16 vCPUs (Intel Xeon).", "The learned potential PET-OMat, finite-difference Hessian to precondition DFT's steps, 3 runs (81 atoms): 63 to 72 s each on 4 vCPUs (AMD EPYC), summing to 3.4 min.", "Together these used 73 vCPU-hours."]}}